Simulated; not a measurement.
{"formula": "K2TiSi3O9·H2O", "space_group": "P2_12_12_1", "property": "band gap", "method": {"name": "HSE06, without phonons or spin–orbit coupling, but for the values that name the coupling", "program": "dft"}, "notes": ["HSE06's band edges were sought on its k-mesh, at points where the ground state's bands lie at or near their edges, and where its own levels pointed to a narrower gap. So a place that symmetry doesn't fix is usually taken from those bands, and is only rough.", "Coordinates of k are in the reciprocal axes of the conventional cell."], "structure": {"cell": {"a": 7.14, "b": 9.902, "c": 12.958}, "sites": [["K", "4a", 0.1397, 0.2103, 0.3669], ["K", "4a", 0.2032, 0.066, 0.0784], ["Ti", "4a", 0.2393, 0.5452, 0.2897], ["H", "4a", 0.0314, 0.1527, 0.6195], ["H", "4a", 0.1677, 0.2711, 0.5966], ["Si", "4a", 0.0035, 0.1812, 0.827], ["Si", "4a", 0.0848, 0.859, 0.3329], ["Si", "4a", 0.2298, 0.4632, 0.0468], ["O", "4a", 0.0072, 0.4419, 0.261], ["O", "4a", 0.0157, 0.4036, 0.058], ["O", "4a", 0.0494, 0.3388, 0.8108], ["O", "4a", 0.0727, 0.699, 0.3128], ["O", "4a", 0.1053, 0.6175, 0.7703], ["O", "4a", 0.1256, 0.183, 0.5695], ["O", "4a", 0.1292, 0.6649, 0.5708], ["O", "4a", 0.1963, 0.096, 0.8508], ["O", "4a", 0.2255, 0.4841, 0.4328], ["O", "4a", 0.245, 0.4245, 0.6368]], "relaxed_in": "r²SCAN", "starting_structure": "a measured one from the Crystallography Open Database"}, "values": {"band_gap_eV": 5.37, "gap_type": "indirect, but nearly direct", "valence_top_at": "near k = (0.42, 0, 0)", "conduction_bottom_at": "Γ", "least_direct_gap_eV": 5.4, "least_direct_gap_at": "near k = (0.42, 0.11, 0)", "band_gap_with_spin_orbit_eV": 5.37}, "ground_state": {"method": "r²SCAN", "program": "dft", "energy_above_hull_meV_per_atom": 0, "band_gap_eV": 4.03, "magnetic_order": "none"}, "notes_on_the_results": {"notes": ["Spin–orbit coupling doesn't change the gap in r²SCAN on this structure, and so is taken not to change HSE06's."], "on_the_method": {"known_error": "In our tests on 35 oxides of early transition metals to which it gave over 4 eV, HSE06's gap was always wider than the measured one, mostly an edge of absorption, by 1.0 eV on average."}}, "run_times": {"this_property": ["HSE06 single point with band energies (72 atoms, 8 k-points, bands at 7 k-points): 94 s on 32 vCPUs (AMD EPYC).", "r²SCAN+SOC single point with band energies (72 atoms, 12 k-points, with a search for the band edges over many further k-points): 8.9 min on 16 vCPUs (AMD EPYC).", "Together these used 3.2 vCPU-hours.", "Of these, the runs added for a study of the band edges with spin–orbit coupling (methods run: r²SCAN+SOC) used 2.4 vCPU-hours.", "A calculation may also rest on runs that weren't added for it."]}}